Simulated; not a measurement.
{"formula": "ZnIn2Te2S2", "space_group": "P1", "property": "Seebeck coefficient against doping and temperature", "of": {"carriers": "electrons"}, "method": {"name": "Boltzmann equation at a constant relaxation time, on HSE06's bands with spin–orbit coupling, as our own script fitted them to its levels and r²SCAN's", "program": "The DFT code and BoltzTraP2 26.3.1", "known_error": "In our only tests with gaps over 1 eV in r²SCAN, on three oxides and TiCoSb, whose gaps reach 2.2 eV, it fell short of all 14 measured coefficients, typically by a third."}, "notes": ["BoltzTraP2 interpolated the bands from 477 k-points that symmetry leaves distinct, and misses further points near the edges by about 1 meV.", "Each mass is that of one parabolic band with as many electrons and the same conductivity or Seebeck coefficient.", "The values without an axis are for grains of all orientations side by side. In so low a symmetry the axes are the conductivity's principal ones, which are found anew at each doping and temperature.", "While one sign of carrier conducts, the coefficient depends on how the relaxation time changes with energy, and not on its length. The second set of values has scattering in proportion to the density of states, which in doped crystals missed measurements by more, nearly always falling short, and sometimes had the wrong sign.", "Doping only moves the Fermi level in the static crystal's bands, which is crude at 10²¹ per cm³. Phonon drag and polarons are left out, and whether the crystal can be so doped or so heated isn't calculated.", "The remaining notes are on the crystal's structure and ground state.", "The gap in r²SCAN+rVV10 is typically 20 to 30% too narrow, by our tests."], "caution": "Some of these results are doubtful; see the notes after them.", "values": {"net_doping_per_cm3": [1e+18, 1e+19, 1e+20, 1e+21], "seebeck_coefficient_microvolt_per_K": {"300 K": [-277, -105, -37, null], "600 K": [-366, -181, -81, null], "900 K": [-435, -247, -128, null]}, "seebeck_coefficient_with_scattering_by_density_of_states_microvolt_per_K": {"300 K": [-236, -67, 14, null], "600 K": [-311, -125, 5, null], "900 K": [-360, -169, -16, null]}, "seebeck_coefficient_by_axis_microvolt_per_K": {"best conducting": {"300 K": [-275, -104, -38, null], "600 K": [-365, -180, -84, null], "900 K": [-436, -248, -133, null]}, "second": {"300 K": [-277, -105, -37, null], "600 K": [-366, -181, -81, null], "900 K": [-435, -247, -128, null]}, "third": {"300 K": [-279, -106, -36, null], "600 K": [-367, -182, -77, null], "900 K": [-434, -245, -118, null]}}, "conductivity_over_relaxation_time_1e18_per_ohm_m_s": {"300 K": [0.15, 1.4, 10, null], "600 K": [0.14, 1.3, 9.9, null], "900 K": [0.12, 1.2, 9.1, null]}, "conductivity_over_relaxation_time_by_axis_1e18_per_ohm_m_s": {"best conducting": {"300 K": [0.19, 1.8, 13, null], "600 K": [0.17, 1.7, 12, null], "900 K": [0.16, 1.5, 12, null]}, "second": {"300 K": [0.14, 1.4, 10, null], "600 K": [0.13, 1.3, 9.6, null], "900 K": [0.12, 1.2, 8.9, null]}, "third": {"300 K": [0.11, 1.1, 7.9, null], "600 K": [0.1, 1.0, 7.5, null], "900 K": [0.094, 0.91, 6.8, null]}}, "undoped_seebeck_coefficient_microvolt_per_K": {"900 K": -508}, "undoped_seebeck_coefficient_with_scattering_by_density_of_states_microvolt_per_K": {"900 K": -922}, "undoped_seebeck_coefficient_by_axis_microvolt_per_K": {"best conducting": {"900 K": -224}, "second": {"900 K": -746}, "third": {"900 K": -846}}, "undoped_conductivity_over_relaxation_time_1e18_per_ohm_m_s": {"900 K": 0.00011}, "undoped_conductivity_over_relaxation_time_by_axis_1e18_per_ohm_m_s": {"best conducting": {"900 K": 0.00016}, "second": {"900 K": 9.3e-05}, "third": {"900 K": 7e-05}}, "undoped_carriers_of_each_sign_per_cm3": {"900 K": 660000000000000.0}, "fermi_level_above_the_conduction_band_bottom_eV": {"300 K": [-0.02, 0.08, 0.34, null], "600 K": [-0.09, 0.05, 0.32, null], "900 K": [-0.2, 0.0, 0.28, null]}, "conductivity_mass_in_electron_masses": {"300 K": [0.19, 0.2, 0.28, null], "600 K": [0.2, 0.21, 0.29, null], "900 K": [0.23, 0.24, 0.31, null]}, "seebeck_mass_in_electron_masses": {"300 K": [0.18, 0.18, 0.27, null], "600 K": [0.18, 0.19, 0.3, null], "900 K": [0.21, 0.22, 0.35, null]}, "highest_power_factor_over_relaxation_time_1e10_W_per_m_K2_s": {"300 K": 3.6, "600 K": 13, "900 K": 27}, "doping_at_that_power_factor_per_cm3": {"300 K": 3e+20, "600 K": 3e+20, "900 K": 4e+20}, "seebeck_coefficient_at_that_power_factor_microvolt_per_K": {"300 K": -39, "600 K": -73, "900 K": -100}, "with_a_coefficient_of_at_least_100_microvolt_per_K": {"highest_power_factor_over_relaxation_time_1e10_W_per_m_K2_s": {"300 K": 1.6, "600 K": 4.8}, "doping_at_that_power_factor_per_cm3": {"300 K": 5e+18, "600 K": 4e+19}, "seebeck_coefficient_at_that_power_factor_microvolt_per_K": {"300 K": -144, "600 K": -100}}, "gap_of_these_bands_eV": 1.7}, "structure": {"cell": {"a": 5.654, "b": 5.936, "c": 7.127, "alpha": 67.29, "beta": 66.62, "gamma": 89.88}, "sites": [["Zn", "1a", 0, 0, 0], ["In", "1a", 0.2737, 0.7733, 0.5093], ["In", "1a", 0.4928, 0.5381, 0.0169], ["Te", "1a", 0.063, 0.1518, 0.2833], ["Te", "1a", 0.8631, 0.3711, 0.7302], ["S", "1a", 0.3731, 0.9038, 0.7688], ["S", "1a", 0.6528, 0.6617, 0.2485]], "relaxed_in": "r²SCAN+rVV10", "starting_structure": "a calculated one from the Open Quantum Materials Database"}, "ground_state": {"method": "r²SCAN+rVV10", "program": "dft", "energy_above_hull_meV_per_atom": 46, "magnetic_order": "none"}, "notes_on_the_results": {"notes": ["The bands are r²SCAN's, corrected by a fit to HSE06's own levels at 49 k-points. Near the edges the fit misses a point that is left out of it by about 2 meV, on average.", "The bands have a gap of 1.70 eV, against a gap of 1.33 eV in r²SCAN with spin–orbit coupling.", "Within 0.3 eV of their bottom, the conduction bands have minima at Γ (one valley).", "The undoped values hang on the gap, and the coefficient above all on the assumption that electrons and holes have the same relaxation time. At 900 K they hold only for a perfect crystal, since a real one's defects can outnumber so few carriers. At 900 K the coefficient can be tens of μV/K off, since the sums count no state over 18 kT from the Fermi level. At 300 and 600 K the gap is too wide for the sums to give them.", "A null Seebeck coefficient at one doping is where the Fermi level would lie over 0.5 eV beyond the gap, which wasn't calculated.", "The highest power factor is sought among the dopings of 10¹⁷ to 10²¹ per cm³ that give the coefficient the carriers' own sign, and leave the Fermi level within 0.5 eV of the gap. At 300, 600 and 900 K it is still rising at one of those limits. At 300 and 600 K its coefficient is under 100 μV/K in size, so the carriers' own conduction of heat would leave a poor thermoelectric."]}, "run_times": {"this_property": ["r²SCAN single point (7 atoms, 4×4×4 k-mesh): 13 s on 4 vCPUs (AMD EPYC).", "r²SCAN single point (7 atoms, 245 k-points): 9 s on 16 vCPUs (AMD EPYC).", "r²SCAN single point with band energies (7 atoms, 4×4×4 k-mesh, bands at 148 k-points): 14 s on 16 vCPUs (AMD EPYC).", "r²SCAN single point with band energies (7 atoms, 4×4×4 k-mesh, bands at 7 k-points): 14 s on 4 vCPUs (AMD EPYC).", "r²SCAN+SOC single point with band energies, 6 runs (7 atoms, 4×4×4 k-mesh): from 25 s (bands at 19 k-points) to 79 s (bands at 104 k-points) on 16 vCPUs (Intel Xeon), summing to 4.8 min.", "Gaussian-process model of a hybrid's correction to the bands, 3 runs: 2 s each on 4 vCPUs, summing to 6 s.", "HSE06+SOC single point with band energies, 2 runs (7 atoms, 36 k-points, light settings): 3.2 min (bands at 12 k-points) and 4.4 min (bands at 18 k-points) on 16 vCPUs (Intel Xeon).", "BoltzTraP2, band interpolation and Boltzmann transport (7 atoms, 10 bands, 477 irreducible k-points): 12 s on 4 vCPUs (AMD EPYC).", "BoltzTraP2, band interpolation and search for valleys (7 atoms, 10 bands, 477 irreducible k-points): 8 s on 4 vCPUs (AMD EPYC).", "Together these used 3.5 vCPU-hours."]}}